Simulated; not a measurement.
{"formula": "Tl2PbSiO4", "space_group": "Pmn2_1", "property": "spin–orbit splittings at the band edges", "method": {"name": "r²SCAN with spin–orbit coupling", "program": "dft", "known_error": "In our tests on 11 semiconductors with no atom heavier than tellurium, r²SCAN's split-off energies were typically 5% under the measured ones (in Carrier and Wei, arXiv:cond-mat/0403409), while its gaps are usually too narrow, and its spin splittings have had only one test against measurement (Sakano et al., arXiv:1205.3005)."}, "notes": ["The bands, and so the gap, were made self-consistent with spin–orbit coupling, with no atom moved.", "Coordinates of k are in the reciprocal axes of the conventional cell.", "The remaining notes are on the crystal's structure and ground state.", "The gap in r²SCAN+rVV10 is typically 20 to 30% too narrow, by our tests.", "With spin–orbit coupling a gap in r²SCAN+rVV10 is usually too narrow, so it needn't be nearer the real one than the gap without."], "structure": {"cell": {"a": 7.597, "b": 7.57, "c": 5.151}, "sites": [["Tl", "4b", 0.2188, 0.1772, 0], ["Pb", "2a", 0, 0.6913, 0.0044], ["Si", "2a", 0, 0.4102, 0.4782], ["O", "2a", 0, 0.413, 0.1542], ["O", "2a", 0, 0.621, 0.5674], ["O", "4b", 0.1782, 0.3143, 0.5781]], "relaxed_in": "r²SCAN+rVV10", "starting_structure": "a calculated one from the Alexandria database"}, "values": {"r²SCAN_gap_without_the_coupling_eV": 2.08, "r²SCAN_gap_with_the_coupling_eV": 1.96, "valence_top_at": "zone-boundary point k = (0, 0.5, 0)", "conduction_bottom_at": "near k = (0, 0.25, 0.35)", "valence_spin_splitting_meV": 0, "valence_spin_splitting_coefficient_α_eV_Å": "under 0.05", "conduction_spin_splitting_meV": 22}, "ground_state": {"method": "r²SCAN+rVV10", "program": "dft", "energy_above_hull_meV_per_atom": 44, "magnetic_order": "none"}, "notes_on_the_results": {"notes": ["Without the coupling, neither edge is a threefold level that lies clear of the other bands, so no split-off energy is given.", "Spins at the valence edge: the band's two branches lie within 1 meV of each other. Near the zone-boundary point k = (0, 0.5, 0) they have no splitting that is linear in k, or one with a coefficient under 0.05 eV Å. The fit gives about 0.043, which is too small to be resolved here.", "Spins at the conduction edge: the band's two branches lie 22 meV apart, with their spins along [1 0 0]. The edge is a valley away from the k-points at which time reversal makes them meet, so it has no linear coefficient."]}, "run_times": {"this_property": ["r²SCAN single point, 2 runs (16 atoms): 18 s (45 k-points) and 38 s (128 k-points) on 4 vCPUs (Intel Xeon).", "r²SCAN single point with band energies (16 atoms, 45 k-points, bands at 76 k-points): 10 s on 16 vCPUs (Intel Xeon).", "r²SCAN single point with band energies, 3 runs (16 atoms, 45 k-points): from 17 s (bands at 10 k-points) to 36 s (bands at 37 k-points) on 4 vCPUs (Intel Xeon), summing to 72 s.", "r²SCAN+SOC single point with band energies (16 atoms, 45 k-points, with a search for the band edges over many further k-points): 2.0 min on 16 vCPUs (Intel Xeon).", "Together these used 43 vCPU-minutes."]}}